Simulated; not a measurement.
{"formula": "La2O3", "space_group": "Ia-3", "property": "a dopant's or impurity's charge states, levels and formation energy", "of": {"defect": "interstitial Ru"}, "series": ["Guests between the atoms in La2O3 (Ia-3)", "Ru between the atoms in different crystals"], "results": {"r²SCAN": {"method": {"name": "r²SCAN supercell at one k-point, searched from several starting structures in PBEsol, corrected for its size, and set against HSE06's band edges, with the energies of the states that are stable or nearly so from a larger supercell of 160 atoms", "program": "VASP 6.6.1 for the supercells and the alignment of the band edges, and our DFT code for the host's permittivities, gap in HSE06 and competing phases, with our own scripts for the search, the relaxations and the size correction", "known_error": "As it's run here, against 10 measured levels of interstitials (all in Si or Ge), this method was 0.08 eV off on average, or 7% of the gap (18% at worst), where guessing mid-gap is 27% off. Any that it didn't find in the gap (2) count as at its edge. That passed our mark. As it's run here, against 33 measured levels of 4d and 5d metals on a site (21 in Si or Ge), this method was 0.18 eV off on average, or 14% of the gap (35% at worst), and mostly too high, where guessing mid-gap is 26% off. Any that it didn't find in the gap (5) count as at its edge. That passed our mark. The tests of the method as it's run here weren't blind: the calculation, and our rules for which values count, were refined after results on those cases had been seen, though nothing was fitted to them. Formation energies were checked only for 8 interstitial 3d metals in Si, and were 0.43 eV (16%) from measured ones on average, and mostly too low.", "formation_energies": "They are VASP's, all lowered by 0.06 eV, which is our DFT code's difference from it on single points at a charge of +2, each with its own elements. That is because VASP's PAW files here are lighter. At a charge of +5 the shifted energy still lies about 0.14 eV above our DFT code's."}, "values": {"host_band_gap_in_HSE06_eV": 4.92, "stable_charges": [5, 4, 3, 2, 1, 0], "further_charges_may_be_stable": true, "transition_levels": [{"charges": "+5/+4", "above_valence_band_eV": 0.89, "below_conduction_band_eV": 4.03}, {"charges": "+4/+3", "above_valence_band_eV": 1.16, "below_conduction_band_eV": 3.76}, {"charges": "+3/+2", "above_valence_band_eV": 1.73, "below_conduction_band_eV": 3.2}, {"charges": "+2/+1", "above_valence_band_eV": 3.23, "below_conduction_band_eV": 1.69}, {"charges": "+1/0", "above_valence_band_eV": 3.57, "below_conduction_band_eV": 1.36}], "formation_energy_with_fermi_level_at_valence_band_top_eV": {"+6": -6.02, "+5": -6.31, "+4": -5.41, "+3": -4.25, "+2": -2.52, "+1": 0.71, "0": 4.28}, "formation_energy_with_fermi_level_in_mid_gap_eV": 2.4, "growth_for_these_energies": {"favours_the_defect": "most", "chemical_potentials_from_elements_at_0_K_eV": {"Ru": 0.0}, "in_equilibrium_with": ["elemental Ru"]}, "unpaired_electrons": {"+5": 3, "+4": 2, "+3": 1, "+2": 0, "+1": 1, "0": 0}}, "bader_charges": {"method": "Bader's partition of r²SCAN's density in our DFT code, on VASP's structures and spins, in units of e. They are usually much smaller than formal charges.", "by_the_cell's_charge": {"+5": {"guest": 1.96, "nearest_neighbours": [{"element": "O", "count": 6, "mean_charge": -1.19, "in_the_perfect_crystal": -1.4}]}, "+4": {"guest": 1.65, "nearest_neighbours": [{"element": "O", "count": 6, "mean_charge": -1.24, "in_the_perfect_crystal": -1.4}]}, "+3": {"guest": 1.34, "nearest_neighbours": [{"element": "O", "count": 6, "mean_charge": -1.28, "in_the_perfect_crystal": -1.4}]}, "+2": {"guest": 0.93, "nearest_neighbours": [{"element": "O", "count": 6, "mean_charge": -1.3, "in_the_perfect_crystal": -1.4}]}, "+1": {"guest": 0.54, "nearest_neighbours": [{"element": "O", "count": 6, "mean_charge": -1.33, "in_the_perfect_crystal": -1.4}]}, "0": {"guest": 0.11, "nearest_neighbours": [{"element": "O", "count": 4, "mean_charge": -1.32, "in_the_perfect_crystal": -1.4}]}}}, "second_code": {"method": "Our DFT code repeated the stable states in r²SCAN as single points on VASP's structures and spins, with its own PAW files and its own energies of the elements. It then searched each for a lower electronic state, with the spin free and the atoms held. The structures, the band edges, any change in a larger supercell and any hydrogen-like estimate are taken from the first calculation, so those aren't checked.", "levels_above_valence_band": {"(+5/+4)": {"VASP_eV": 0.89, "dft_eV": 0.93, "difference_as_percent_of_the_gap": 0.7}, "(+4/+3)": {"VASP_eV": 1.16, "dft_eV": 1.21, "difference_as_percent_of_the_gap": 1.0}, "(+3/+2)": {"VASP_eV": 1.73, "dft_eV": 1.78, "difference_as_percent_of_the_gap": 1.1}, "(+2/+1)": {"VASP_eV": 3.23, "dft_eV": 3.22, "difference_as_percent_of_the_gap": -0.3}, "(+1/0)": {"VASP_eV": 3.57, "dft_eV": 3.58, "difference_as_percent_of_the_gap": 0.3}}, "formation_energy_from_the_elements_in_mid_gap": {"VASP_eV": 2.46, "dft_eV": 2.4, "difference_as_percent": -2.3}, "search_by_charge": {"+5": "It found no state more than 0.05 eV lower.", "+4": "It found no state more than 0.05 eV lower.", "+3": "It found no state more than 0.05 eV lower.", "+2": "It found no state more than 0.05 eV lower.", "+1": "It found no state more than 0.05 eV lower.", "0": "It found no state more than 0.05 eV lower."}}, "g0w0": {"method": "Our DFT code ran G₀W₀ from r²SCAN, without spin–orbit coupling, on the host's own cell, with a k-mesh of 2×2×2, and on the defect's closed shells, with the supercell's 80 sites and one k-point. A closed shell's quasiparticle gives the level with the atoms held, and our own code corrects that for the cell's size, taking its charge as a point. VASP's energy of the relaxation that follows is added where an electron leaves, and subtracted where one arrives. A level that takes several electrons at once is the mean of its steps. These levels weren't converged in the cell's size or checked against measurements, and a d or f level can depend strongly on the functional from which G₀W₀ starts.", "host's_gap_eV": 5.26, "levels": {"(+3/+2)": {"r²SCAN's_level_as_percent_of_HSE06's_gap": 35, "G₀W₀'s_level_above_its_valence_band_eV": 1.92, "as_percent_of_its_gap": 37, "steps": [{"from_charge": 2, "to_charge": 3, "G₀W₀'s_level_with_the_atoms_held_eV": 1.09, "r²SCAN's_relaxation_energy_eV": 0.88, "change_in_a_larger_supercell_eV": -0.05}]}, "(+2/+1)": {"r²SCAN's_level_as_percent_of_HSE06's_gap": 66, "G₀W₀'s_level_above_its_valence_band_eV": 3.51, "as_percent_of_its_gap": 67, "steps": [{"from_charge": 2, "to_charge": 1, "G₀W₀'s_level_with_the_atoms_held_eV": 4.87, "r²SCAN's_relaxation_energy_eV": 1.35, "change_in_a_larger_supercell_eV": -0.01}]}, "(+1/0)": {"r²SCAN's_level_as_percent_of_HSE06's_gap": 72, "G₀W₀'s_level_above_its_valence_band_eV": 3.82, "as_percent_of_its_gap": 73, "steps": [{"from_charge": 0, "to_charge": 1, "G₀W₀'s_level_with_the_atoms_held_eV": 2.14, "r²SCAN's_relaxation_energy_eV": 1.67, "change_in_a_larger_supercell_eV": 0.01}]}}}}, "HSE06": {"method": {"name": "HSE06 supercell at one k-point, with the atoms relaxed from where r²SCAN left them after a search in PBEsol, and also from where the other hybrid did, and corrected for its size, with r²SCAN's changes of energy in a larger supercell of 160 atoms", "program": "Our DFT code, after the semilocal runs in VASP 6.6.1, with our own scripts for the search, the relaxations and the size correction", "known_error": "As it's run here, against 9 measured levels of interstitials (all in Si or Ge), this method was 0.13 eV off on average, or 12% of the gap (28% at worst), where guessing mid-gap is 26% off. Any that it didn't find in the gap (2) count as at its edge. That missed our pass mark, since it lacked over a fifth of the levels. It gave no value for 1 more. As it's run here, against 33 measured levels of 4d and 5d metals on a site (21 in Si or Ge), this method was 0.12 eV off on average, or 10% of the gap (32% at worst), and mostly too high, where guessing mid-gap is 26% off. Any that it didn't find in the gap (6) count as at its edge. That passed our mark. The tests of the method as it's run here weren't blind: the calculation, and our rules for which values count, were refined after results on those cases had been seen, though nothing was fitted to them."}, "values": {"host_band_gap_eV": 4.94, "stable_charges": [5, 4, 3, 2, 1, 0], "further_charges_may_be_stable": true, "transition_levels": [{"charges": "+5/+4", "above_valence_band_eV": 0.77, "below_conduction_band_eV": 4.17}, {"charges": "+4/+3", "above_valence_band_eV": 1.12, "below_conduction_band_eV": 3.82}, {"charges": "+3/+2", "above_valence_band_eV": 1.81, "below_conduction_band_eV": 3.13}, {"charges": "+2/+1", "above_valence_band_eV": 3.31, "below_conduction_band_eV": 1.64}, {"charges": "+1/0", "above_valence_band_eV": 3.74, "below_conduction_band_eV": 1.2}], "capture_of_a_carrier": {"charge_before": 3, "captures": "electron", "zero_phonon_line_eV": 3.13, "relaxation_energy_eV": 0.97, "mean_phonon_energy_meV": 52, "huang_rhys_factor": 18.7, "classical_barrier_to_nonradiative_capture_eV": 1.2, "emission_peak_if_radiative_eV": 2.16, "emission_width_at_300_K_eV": 0.6}}}, "DD-RSH-CAM": {"method": {"name": "DD-RSH-CAM supercell at one k-point, with the atoms relaxed from where r²SCAN left them after a search in PBEsol, and corrected for its size, with r²SCAN's changes of energy in a larger supercell of 160 atoms", "program": "Our DFT code, after the semilocal runs in VASP 6.6.1, with our own scripts for the search, the relaxations and the size correction", "known_error": "As it's run here, against 9 measured levels of interstitials (all in Si or Ge), this method was 0.23 eV off on average, or 20% of the gap (54% at worst), and mostly too high, where guessing mid-gap is 26% off. Any that it didn't find in the gap (2) count as at its edge. That missed our pass mark, since it lacked over a fifth of the levels. It gave no value for 1 more. As it's run here, against 31 measured levels of 4d and 5d metals on a site (21 in Si or Ge), this method was 0.17 eV off on average, or 13% of the gap (32% at worst), and mostly too high, where guessing mid-gap is 25% off. Any that it didn't find in the gap (6) count as at its edge. That passed our mark. It gave no value for 2 more. The tests of the method as it's run here weren't blind: the calculation, and our rules for which values count, were refined after results on those cases had been seen, though nothing was fitted to them."}, "values": {"host_band_gap_eV": 6.22, "stable_charges": [5, 4, 3, 2, 1, 0], "further_charges_may_be_stable": true, "transition_levels": [{"charges": "+5/+4", "above_valence_band_eV": 1.62, "below_conduction_band_eV": 4.6}, {"charges": "+4/+3", "above_valence_band_eV": 2.0, "below_conduction_band_eV": 4.22}, {"charges": "+3/+2", "above_valence_band_eV": 2.8, "below_conduction_band_eV": 3.41}, {"charges": "+2/+1", "above_valence_band_eV": 4.24, "below_conduction_band_eV": 1.98}, {"charges": "+1/0", "above_valence_band_eV": 4.9, "below_conduction_band_eV": 1.32}], "capture_of_a_carrier": {"charge_before": 3, "captures": "electron", "zero_phonon_line_eV": 3.41, "relaxation_energy_eV": 1.09, "mean_phonon_energy_meV": 55, "huang_rhys_factor": 20.0, "classical_barrier_to_nonradiative_capture_eV": 1.23, "emission_peak_if_radiative_eV": 2.32, "emission_width_at_300_K_eV": 0.65}}}}, "formation_energy_from_the_elements_in_mid_gap": {"about": "The guest comes from its element at 0 K, and any atom that it replaces returns to its own, so no compound limits their chemical potentials. The Fermi level is in the middle of HSE06's gap, and each method has its own lowest charge there. The elements have r²SCAN's structures and magnetic orders in each method, but for weak moments and moves worth under 0.05 eV, and any change that r²SCAN found in a larger supercell is added in each. Unless it's noted otherwise, the r²SCAN and rev-vdW-DF2 values are VASP's, shifted by our DFT code's difference from it on single points in r²SCAN. The HSE06 value comes from the same code and supercells as its levels, with no dispersion forces. The rev-vdW-DF2 value comes from single points in VASP on r²SCAN's structures and spins, at each charge within 0.5 eV of the lowest in r²SCAN. HSE06's and rev-vdW-DF2's formation energies haven't been checked against measurements. HSE06's value rests on elemental Ru, and a hybrid is poorly suited to a metal with partly filled d bands.", "r²SCAN": {"program": "VASP, shifted towards our DFT code", "charge": 2, "energy_eV": 2.4}, "HSE06": {"program": "our DFT code", "charge": 2, "energy_eV": 1.9, "by_charge_with_fermi_level_at_valence_band_top_eV": {"+5": -6.75, "+4": -5.98, "+3": -4.86, "+2": -3.04, "+1": 0.27, "0": 4.01}}, "rev-vdW-DF2": {"program": "VASP, shifted towards our DFT code", "charge": 2, "energy_eV": 2.78}, "agreement": {"on_the_sign": "they agree", "spread_eV": 0.88, "spread_as_percent_of_the_mean_size": 37}}, "explaining_quantities": {"about": "These are for the first supercell, and the charges that came out stable, except those whose energy is only an estimate. Each functional relaxes from the last one's structure, and stops once it's predicted to gain under 8 meV more (16 in r²SCAN, after its first step), so distances may be a few hundredths of an Å off its own minimum, or still the last one's. One k-point can split bonds that should be equal, by as much as 6% for a soft centre in a narrow gap, and so a splitting of that size doesn't show a real distortion. A guest's move off its site may be false too. Orbitals are Kohn–Sham ones at the supercell's one k-point, which misses the band edges, and count from that functional's own valence-band top with no correction for the cell's charge, so they aren't transition levels. The nearest atoms needn't all be bonded.", "host_band_edges_on_r²SCAN's_structure_with_the_mean_potentials_aligned": {"r²SCAN": {"valence_band_top_eV": 0.0, "conduction_band_bottom_eV": 3.9}, "HSE06": {"valence_band_top_eV": -0.68, "conduction_band_bottom_eV": 4.25}}, "host_static_permittivity_in_r²SCAN_principal_values": [17.3, 17.3, 17.3], "r²SCAN": {"moments_and_shares": "within VASP's atomic spheres", "by_charge": {"+5": {"nearest_atoms_Å": {"O": [1.98, 1.98, 1.99, 1.98, 1.99, 1.99]}, "largest_move_of_a_host_atom_Å": 0.61, "the_cell's_moment_μB": 3, "moment_on_the_guest_μB": 1.94, "highest_filled_orbital": {"eV": -0.07, "percent_on_the_guest": 21}, "lowest_empty_orbital": {"eV": 1.38, "percent_on_the_guest": 64}}, "+4": {"nearest_atoms_Å": {"O": [1.98, 1.98, 2.09, 2.09, 2.09, 2.09]}, "largest_move_of_a_host_atom_Å": 0.64, "the_cell's_moment_μB": 2, "moment_on_the_guest_μB": 1.42, "highest_filled_orbital": {"eV": 0.83, "percent_on_the_guest": 64}, "lowest_empty_orbital": {"eV": 1.54, "percent_on_the_guest": 67}}, "+3": {"nearest_atoms_Å": {"O": [2.12, 2.12, 2.12, 2.13, 2.12, 2.13]}, "largest_move_of_a_host_atom_Å": 0.42, "the_cell's_moment_μB": 1, "moment_on_the_guest_μB": 0.83, "highest_filled_orbital": {"eV": 0.86, "percent_on_the_guest": 65}, "lowest_empty_orbital": {"eV": 1.89, "percent_on_the_guest": 79}}, "+2": {"nearest_atoms_Å": {"O": [2.22, 2.22, 2.22, 2.22, 2.22, 2.22]}, "largest_move_of_a_host_atom_Å": 0.32, "the_cell's_moment_μB": 0, "highest_filled_orbital": {"eV": 1.29, "percent_on_the_guest": 78}, "lowest_empty_orbital": {"eV": 3.74, "percent_on_the_guest": 69}}, "+1": {"nearest_atoms_Å": {"O": [2.24, 2.24, 2.24, 2.24, 2.63, 2.64]}, "largest_move_of_a_host_atom_Å": 0.29, "the_cell's_moment_μB": 1, "moment_on_the_guest_μB": 0.86, "highest_filled_orbital": {"eV": 1.84, "percent_on_the_guest": 69}, "lowest_empty_orbital": {"eV": 3.68, "percent_on_the_guest": 75}}, "0": {"nearest_atoms_Å": {"O": [2.15, 2.17, 2.24, 2.3]}, "largest_move_of_a_host_atom_Å": 2.12, "the_cell's_moment_μB": 0, "highest_filled_orbital": {"eV": 1.86, "percent_on_the_guest": 78}, "lowest_empty_orbital": {"eV": 3.94, "percent_on_the_guest": 26}}}}, "HSE06": {"moments_and_shares": "Hirshfeld's and Voronoi's, in our DFT code", "by_charge": {"+5": {"nearest_atoms_Å": {"O": [1.96, 1.96, 1.96, 1.96, 1.96, 1.96]}, "largest_move_of_a_host_atom_Å": 0.63, "the_cell's_moment_μB": 3, "moment_on_the_guest_μB": 1.94, "highest_filled_orbital": {"eV": -0.11, "percent_on_the_guest": 7}, "lowest_empty_orbital": {"eV": 2.56, "percent_on_the_guest": 53}}, "+4": {"nearest_atoms_Å": {"O": [1.95, 1.96, 2.07, 2.07, 2.08, 2.07]}, "largest_move_of_a_host_atom_Å": 0.66, "the_cell's_moment_μB": 2, "moment_on_the_guest_μB": 1.41, "highest_filled_orbital": {"eV": 0.71, "percent_on_the_guest": 48}, "lowest_empty_orbital": {"eV": 2.86, "percent_on_the_guest": 55}}, "+3": {"nearest_atoms_Å": {"O": [2.11, 2.11, 2.11, 2.11, 2.11, 2.11]}, "largest_move_of_a_host_atom_Å": 0.43, "the_cell's_moment_μB": 1, "moment_on_the_guest_μB": 0.82, "highest_filled_orbital": {"eV": 0.78, "percent_on_the_guest": 50}, "lowest_empty_orbital": {"eV": 3.3, "percent_on_the_guest": 69}}, "+2": {"nearest_atoms_Å": {"O": [2.2, 2.2, 2.2, 2.2, 2.2, 2.2]}, "largest_move_of_a_host_atom_Å": 0.33, "the_cell's_moment_μB": 0, "highest_filled_orbital": {"eV": 1.27, "percent_on_the_guest": 67}, "lowest_empty_orbital": {"eV": 5.08, "percent_on_the_guest": 14}}, "+1": {"nearest_atoms_Å": {"O": [2.23, 2.23, 2.23, 2.23, 2.62, 2.62]}, "largest_move_of_a_host_atom_Å": 0.3, "the_cell's_moment_μB": 1, "moment_on_the_guest_μB": 0.82, "highest_filled_orbital": {"eV": 1.95, "percent_on_the_guest": 60}, "lowest_empty_orbital": {"eV": 5.1, "percent_on_the_guest": 22}}, "0": {"nearest_atoms_Å": {"O": [2.13, 2.16, 2.24, 2.3]}, "largest_move_of_a_host_atom_Å": 2.11, "the_cell's_moment_μB": 0, "highest_filled_orbital": {"eV": 2.0, "percent_on_the_guest": 69}, "lowest_empty_orbital": {"eV": 4.96, "percent_on_the_guest": 15}}}}, "DD-RSH-CAM": {"moments_and_shares": "Hirshfeld's and Voronoi's, in our DFT code", "by_charge": {"+5": {"nearest_atoms_Å": {"O": [1.94, 1.94, 1.94, 1.94, 1.94, 1.94]}, "largest_move_of_a_host_atom_Å": 0.65, "the_cell's_moment_μB": 3, "moment_on_the_guest_μB": 2.12, "highest_filled_orbital": {"eV": -0.14, "percent_on_the_guest": 1}, "lowest_empty_orbital": {"eV": 4.3, "percent_on_the_guest": 54}}, "+4": {"nearest_atoms_Å": {"O": [1.93, 1.93, 2.05, 2.05, 2.05, 2.05]}, "largest_move_of_a_host_atom_Å": 0.69, "the_cell's_moment_μB": 2, "moment_on_the_guest_μB": 1.53, "highest_filled_orbital": {"eV": 0.71, "percent_on_the_guest": 46}, "lowest_empty_orbital": {"eV": 4.71, "percent_on_the_guest": 54}}, "+3": {"nearest_atoms_Å": {"O": [2.1, 2.1, 2.1, 2.1, 2.1, 2.1]}, "largest_move_of_a_host_atom_Å": 0.45, "the_cell's_moment_μB": 1, "moment_on_the_guest_μB": 0.88, "highest_filled_orbital": {"eV": 0.78, "percent_on_the_guest": 48}, "lowest_empty_orbital": {"eV": 5.29, "percent_on_the_guest": 68}}, "+2": {"nearest_atoms_Å": {"O": [2.19, 2.19, 2.19, 2.19, 2.19, 2.19]}, "largest_move_of_a_host_atom_Å": 0.34, "the_cell's_moment_μB": 0, "highest_filled_orbital": {"eV": 1.24, "percent_on_the_guest": 66}, "lowest_empty_orbital": {"eV": 6.42, "percent_on_the_guest": 1}}, "+1": {"nearest_atoms_Å": {"O": [2.23, 2.23, 2.23, 2.23, 2.62, 2.62]}, "largest_move_of_a_host_atom_Å": 0.3, "the_cell's_moment_μB": 1, "moment_on_the_guest_μB": 0.85, "highest_filled_orbital": {"eV": 1.86, "percent_on_the_guest": 58}, "lowest_empty_orbital": {"eV": 6.44, "percent_on_the_guest": 2}}, "0": {"nearest_atoms_Å": {"O": [2.13, 2.16, 2.25, 2.29]}, "largest_move_of_a_host_atom_Å": 2.12, "the_cell's_moment_μB": 0, "highest_filled_orbital": {"eV": 2.3, "percent_on_the_guest": 68}, "lowest_empty_orbital": {"eV": 6.27, "percent_on_the_guest": 14}}}}}, "structure": {"host": {"relaxed_in": "r²SCAN", "relaxed_by": "our DFT code", "cell": {"a": 11.379}, "sites": [["La", "8a", 0, 0, 0], ["La", "24d", 0.2789, 0, 0.25], ["O", "48e", 0.102, 0.1393, 0.6285]], "starting_structure": "a calculated one from the Materials Project"}, "defect_in_r²SCAN": {"supercell_vectors_Å": [[0.0, 0.0, -11.379], [0.0, 11.379, 0.0], [11.379, 0.0, 0.0]], "the_16_nearest_atoms_from_the_guest_by_charge_Å": {"+5": [["O", -1.25, 1.33, 0.79], ["O", 1.25, -1.33, -0.79], ["O", -1.32, -0.8, -1.25], ["O", 1.32, 0.8, 1.25], ["O", 0.8, 1.24, -1.33], ["O", -0.8, -1.24, 1.33], ["La", 0.23, 3.15, 0.04], ["La", -0.23, -3.15, -0.04], ["La", -0.04, 0.23, 3.15], ["La", 0.04, -0.23, -3.15], ["La", 3.15, 0.04, -0.23], ["La", -3.15, -0.04, 0.23], ["O", -4.1, 1.23, -1.42], ["O", 4.1, -1.23, 1.42], ["O", -1.42, 4.1, -1.23], ["O", 1.42, -4.1, 1.23]], "+4": [["O", -1.25, 1.34, 0.74], ["O", 1.25, -1.34, -0.74], ["O", 1.38, 0.95, 1.25], ["O", -1.38, -0.95, -1.25], ["O", -0.95, -1.28, 1.36], ["O", 0.95, 1.28, -1.36], ["La", 0.02, -0.23, -3.05], ["La", -0.02, 0.23, 3.05], ["La", -0.28, -3.11, -0.02], ["La", 0.27, 3.11, 0.02], ["La", 3.12, 0.08, -0.23], ["La", -3.12, -0.08, 0.23], ["O", -1.24, 1.42, -4.08], ["O", 1.23, -1.41, 4.08], ["O", 4.09, -1.23, 1.43], ["O", -4.09, 1.23, -1.43]], "+3": [["O", 0.97, 1.27, -1.4], ["O", -0.97, -1.27, 1.4], ["O", -1.4, -0.97, -1.27], ["O", 1.4, 0.97, 1.28], ["O", 1.27, -1.4, -0.97], ["O", -1.27, 1.4, 0.97], ["La", -0.27, -3.04, -0.04], ["La", 3.04, 0.04, -0.27], ["La", 0.27, 3.04, 0.03], ["La", -0.04, 0.27, 3.04], ["La", 0.04, -0.27, -3.04], ["La", -3.04, -0.03, 0.27], ["O", 1.24, -1.41, 4.06], ["O", 4.07, -1.25, 1.41], ["O", 1.41, -4.06, 1.25], ["O", -1.25, 1.41, -4.06]], "+2": [["O", -1.44, -1.08, -1.3], ["O", 1.3, -1.44, -1.08], ["O", 1.08, 1.3, -1.44], ["O", 1.44, 1.08, 1.3], ["O", -1.3, 1.44, 1.08], ["O", -1.08, -1.3, 1.44], ["La", -0.26, -2.98, -0.03], ["La", 2.98, 0.02, -0.26], ["La", 0.26, 2.99, 0.02], ["La", -0.02, 0.26, 2.99], ["La", 0.02, -0.26, -2.99], ["La", -2.99, -0.02, 0.26], ["O", 1.25, -1.42, 4.06], ["O", 4.06, -1.26, 1.42], ["O", 1.42, -4.06, 1.26], ["O", -1.25, 1.42, -4.06]], "+1": [["O", 1.3, -1.45, -1.11], ["O", -1.3, 1.45, 1.11], ["O", -1.47, -1.13, -1.26], ["O", 1.47, 1.13, 1.26], ["O", -1.34, -1.46, 1.74], ["O", 1.33, 1.46, -1.74], ["La", -0.32, -2.93, 0.07], ["La", 0.31, 2.93, -0.07], ["La", -0.04, 0.24, 2.94], ["La", 0.04, -0.24, -2.94], ["La", 2.98, 0.05, -0.32], ["La", -2.98, -0.05, 0.32], ["O", 4.03, -1.25, 1.4], ["O", -4.03, 1.25, -1.4], ["O", 1.41, -4.04, 1.27], ["O", -1.41, 4.04, -1.27]], "0": [["O", 1.38, 1.23, 1.1], ["O", -1.26, 1.39, 1.09], ["O", -1.48, -1.0, -1.37], ["O", 1.35, -1.12, -1.5], ["La", -0.04, -2.7, -0.27], ["La", 0.03, 0.47, -2.86], ["La", 0.04, 0.44, 2.93], ["La", 2.97, 0.25, -0.33], ["La", -2.95, 0.66, -0.35], ["La", 0.18, 3.06, -0.24], ["O", 1.79, 1.86, -1.7], ["O", -1.46, 2.08, -1.96], ["O", -1.48, -3.76, 1.34], ["O", 1.65, -3.91, 0.95], ["O", -1.47, -1.37, 3.86], ["O", -4.16, -1.04, 0.86]]}}}, "notes": {"on all the methods": ["Charges from +6 to 0 were calculated, in a supercell of 80 atoms whose images lie 11.4 Å apart. There, at one mean-value k-point, away from Γ, VASP relaxed 121 defect structures with PBEsol, and then, with r²SCAN, the best at each charge that the defect held. A relaxation stops, often at its first step in the second functional, once it is predicted to gain under 4 meV more in the first or 8 meV in the second (16 after its first step), and that gain is counted. One that runs out of steps may have up to 50 meV left. The size correction (after Kumagai and Oba) uses a static permittivity of 17.3. Of the structures in PBEsol, 84 began from random places, at charges of +6, +5, +4, +3, +2, +1 and 0. Where PBEsol left other forms near the best there, the lowest few were relaxed in r²SCAN too. Last, six in PBEsol began from the best structure of a nearby charge. That stage, with its finds carried to nearby charges, lowered the first supercell's own state by 0.07 eV at 0.", "Only its likeliest places and some random ones were calculated, so a lower one may have been missed.", "A guest that takes a host atom's site, and leaves that atom between the others, can count as this defect too, but the search often misses such forms. The values aren't compared with those of the two as separate defects, which may cost less.", "Only the nearest neighbours are listed, so longer bonds may be left out.", "Every value leaves out spin–orbit coupling, which in r²SCAN hardly changes the host's gap.", "The host was relaxed with its symmetry kept. On a coarser k-mesh that both codes took, VASP's gap with the supercell's PAW files differs from our DFT code's in HSE06 by +0.018 eV (+0.4%), and in DD-RSH-CAM by −0.001 eV (+0.0%).", "DD-RSH-CAM's share of exact exchange comes from the electronic permittivity in r²SCAN, and wasn't made self-consistent. Fitted to the screening in the random-phase approximation on r²SCAN's bands, its inverse range is 1.35 Å⁻¹.", "The search can still miss a lower structure. In 91 settled defects of a random sample, twelve further random starting structures at each charge that they held lowered the least energy at some Fermi level by over 0.1 eV in 11, in r²SCAN's first supercell. The median of those falls was 0.4 eV (17% of the gap), and the largest 1.9 eV. Counting unstable charges too, 27 of 424 states fell by over 0.1 eV. This record's values include no such further random structures.", "At a charge of 0, the stage with random starts replaced the search's earlier state, for a gain of under 0.5 eV. That earlier state didn't go on to any larger supercell or hybrid, where it could be the lower. ", "To scale any error here, 0.1 eV is 2% of this crystal's gap in HSE06. The tests and other runs of ours that the methods' notes cite mostly used earlier builds of the programs."], "on r²SCAN": ["Aligned by the mean electrostatic potential, HSE06's valence-band top lies 0.67 eV below r²SCAN's, and its conduction-band bottom 0.35 eV above r²SCAN's, whose gap is 3.90 eV with the supercell's settings. Unless it is said below, a deep level stays put while those edges move, so its depth changes by that edge's shift.", "With r²SCAN, VASP also relaxed the states that are stable or nearly so in a larger supercell, of 160 atoms whose images lie 16.1 Å apart, and corrected them likewise. That changed their energies by +0.27 eV at +5, +0.15 eV at +4, +0.04 eV at +3, −0.01 eV at +2, −0.02 eV at +1 and −0.01 eV at 0. One more state was run in that cell, but at a charge of +6, a carrier that was held in the first cell didn't stay localised there by our test, which can be too strict, so its energy is less sure. The results include those changes, while the structures and the relaxation that follows a capture are the first cell's. Any other charge takes the change of the nearest one that was repeated. Counting from the valence-band top, the first cell alone gave (+5/+4) at 1.02 eV; (+4/+3) at 1.27 eV; (+3/+2) at 1.78 eV; (+2/+1) at 3.24 eV; (+1/0) at 3.56 eV. A still larger cell might move (+5/+4) and (+4/+3) by up to as much again, either way.", "At a charge of +2, it has 6 O at 2.22 Å. At a charge of +1, with one unpaired electron and 80% of the atoms' spin on one Ru, it has 6 O at 2.24 to 2.64 Å. At a charge of +3, with one unpaired electron and 84% of the atoms' spin on one Ru, it has 6 O at 2.12 Å. At a charge of +4, with two unpaired electrons and 76% of the atoms' spin on one Ru, it has 6 O at 1.98 to 2.09 Å. At a charge of 0, it has 4 O at 2.15 to 2.30 Å, and one O atom has moved 2.1 Å off its site.", "At a charge of +3 the defect can capture an electron from the conduction-band bottom, which frees 3.20 eV. Of that relaxation, 0.33 eV is the correction for the cell's size, mostly for the ions' polarisation beyond it. The motion and its forces are only those within the cell. By the forces that set off that motion, the phonons' mean energy is 48 meV, and so the Huang–Rhys factor is 21. That makes the band 0.51 eV wide at half its height in the cold, and 0.60 eV at 300 K. The two states' parabolas cross 1.2 eV up, which is the classical barrier to capture without light. Any error in HSE06's gap passes into these energies. Stiff modes rule the phonons' mean energy, so the Huang–Rhys factor is a lower bound. This isn't the light of a transition within Ru's own d or f shells, which wasn't calculated. In our tests of an earlier version of this method in GaN, emission peaks were 0.15 to 0.9 eV too low, or 4 to 26% of its gap.", "Where Ru has a partly filled d or f shell, its levels are less sure, since r²SCAN misplaces such a shell. Much of the conduction-band bottom lies on La, whose 4f levels r²SCAN misplaces, so the defect's levels are less sure than usual. At a charge of +5 the correction for the cell's size is 3.0 eV. It takes the charge as a point, and hasn't been tested here at so high a charge, so what rests on that state is less sure than usual. The search stops at a charge of 0, though the defect may have room for more electrons. So a level may be missing, and the formation energy too high where the Fermi level is high.", "With the Fermi level less than 1.42 eV above the valence-band top its energy is below zero, so it would form until it had pushed the Fermi level back.", "The size correction reaches 4.1 eV in the first supercell, so the energy at a charge of +6, +5 and +4 is less sure. Its structure at a charge of +5 isn't described here, and may differ by bonds that are broken or made. HSE06 often makes so wide a gap too narrow, by a few tenths of an eV or, in the widest, by over 2 eV, so levels may lie further from one edge or both than is given, and one just inside the true gap may be missed. The edges' error also passes into the formation energies of charged states, and of those with a shallow or localised carrier.", "The chemical potentials rest on energies at 0 K in r²SCAN, by our DFT code, of the elements, the host and any competing phases, each relaxed within its symmetry and searched for lower magnetic states in small cells. Those phases were picked from lists of known and predicted crystals by earlier calculations and learned potentials' estimates, so one may have been missed. Unmeasured cells that seem to be only the host with a little of the guest weren't counted."], "on HSE06": ["Our DFT code then relaxed the perfect cell and eight of the defect's structures in HSE06, on the same lattice. The perfect cell's atoms moved by up to 0.01 Å, which gained 0.01 eV, and the defect's structures were given the same moves beforehand. The valence-band top and the gap of 4.94 eV are HSE06's by our DFT code for the crystal's own cell, whose atoms were relaxed likewise, but on a k-mesh and with its symmetry kept. That widened the gap by 0.02 eV.", "At each structure's end our DFT code searched for a lower electronic state, with the net spin free. The atoms were held in that search, so it can miss a state that is lower only once they have moved. For the states that count it found none more than 0.03 eV lower.", "At a charge of +6 the defect was also relaxed from the structure and spin that it has in DD-RSH-CAM, which gave no clearly lower state that it holds tightly.", "With r²SCAN, VASP also relaxed the states that are stable or nearly so in a larger supercell, of 160 atoms whose images lie 16.1 Å apart, and corrected them likewise. That changed their energies by +0.27 eV at +5, +0.15 eV at +4, +0.04 eV at +3, −0.01 eV at +2, −0.02 eV at +1 and −0.01 eV at 0. One more state was run in that cell, but at a charge of +6, a carrier that was held in the first cell didn't stay localised there by our test, which can be too strict, so its energy is less sure. HSE06 wasn't run in that cell, and its energies at those charges are given the same changes. A still larger cell might move a level by up to as much again, either way. Any other charge takes the change of the nearest one that was repeated.", "As the Fermi level rises through the gap, the defect's charge goes from +5 to +4, then +3, then +2, then +1, then 0. (+5/+4) lies 0.77 eV above the valence-band top and 4.17 eV below the conduction-band bottom. (+4/+3) lies 1.12 eV above the valence-band top and 3.82 eV below the conduction-band bottom. (+3/+2) lies 1.81 eV above the valence-band top and 3.13 eV below the conduction-band bottom. (+2/+1) lies 3.31 eV above the valence-band top and 1.64 eV below the conduction-band bottom. (+1/0) lies 3.74 eV above the valence-band top and 1.20 eV below the conduction-band bottom. No negative state was found to be stable in the gap.", "Counting from the valence-band top, the study from r²SCAN's energies, in HSE06's gap of 4.92 eV on r²SCAN's structure, has (+5/+4) at 0.89 eV; (+4/+3) at 1.16 eV; (+3/+2) at 1.73 eV; (+2/+1) at 3.23 eV; (+1/0) at 3.57 eV.", "At a charge of +2, it has 6 O at 2.20 Å. At a charge of +3, with one unpaired electron and 83% of the atoms' spin on one Ru, it has 6 O at 2.11 Å. At a charge of +1, with one unpaired electron and 80% of the atoms' spin on one Ru, it has 6 O at 2.23 to 2.62 Å. At a charge of +4, with two unpaired electrons and 70% of the atoms' spin on one Ru, it has 6 O at 1.95 to 2.08 Å. At a charge of 0, it has 4 O at 2.13 to 2.30 Å, and one O atom has moved 2.1 Å off its site.", "The defect's own relaxation in HSE06 gained 0.15 eV at +6, 0.06 eV at +5, 0.05 eV at +4, 0.03 eV at +3, 0.03 eV at +2, 0.02 eV at +1 and 0.03 eV at 0.", "At a charge of +3 the defect can capture an electron from the conduction-band bottom, which frees 3.13 eV. The atoms then move, by 2.3 amu^½ Å in mass-weighted distance, and give 0.97 eV to phonons, so the emission peaks at 2.16 eV. Of that relaxation, 0.32 eV is the correction for the cell's size, mostly for the ions' polarisation beyond it. The motion and its forces are only those within the cell. By the forces that set off that motion, the phonons' mean energy is 52 meV, and so the Huang–Rhys factor is 19. That makes the band 0.53 eV wide at half its height in the cold, and 0.60 eV at 300 K. The two states' parabolas cross 1.2 eV up, which is the classical barrier to capture without light. Any error in HSE06's gap passes into these energies. Stiff modes rule the phonons' mean energy, so the Huang–Rhys factor is a lower bound. This isn't the light of a transition within Ru's own d or f shells, which wasn't calculated. This hybrid's light, as it's calculated here, wasn't checked against measurement.", "Where Ru has a partly filled d or f shell, its levels are less sure, since its starting structures and spins come from semilocal functionals, and a hybrid too can misplace such a shell. Much of the conduction-band bottom lies on La, whose 4f levels r²SCAN misplaces, so the defect's levels are less sure than usual. At a charge of +5 the correction for the cell's size is 2.1 eV. It takes the charge as a point, and hasn't been tested here at so high a charge, so what rests on that state is less sure than usual. The search stops at a charge of 0, though the defect may have room for more electrons. So a level may be missing where the Fermi level is high.", "HSE06 often makes so wide a gap too narrow, by a few tenths of an eV or, in the widest, by over 2 eV, so levels may lie further from one edge or both than is given, and one just inside the true gap may be missed."], "on DD-RSH-CAM": ["Our DFT code then relaxed the perfect cell and seven of the defect's structures in DD-RSH-CAM, on the same lattice. The perfect cell's atoms moved by up to 0.01 Å, which gained 0.02 eV, and the defect's structures were given the same moves beforehand. The valence-band top and the gap of 6.22 eV are DD-RSH-CAM's by our DFT code for the crystal's own cell, whose atoms were relaxed likewise, but on a k-mesh and with its symmetry kept. That widened the gap by 0.03 eV. DD-RSH-CAM's share of exact exchange falls from 100% at short range to 25% at long range, which is the inverse of the crystal's electronic permittivity, and is half way between at 0.4 Å.", "At each structure's end our DFT code searched for a lower electronic state, with the net spin free. The atoms were held in that search, so it can miss a state that is lower only once they have moved. At a charge of +6 the state that counts is that search's, with four unpaired electrons, and lies 0.05 eV below the state with two unpaired electrons from which the search began, which is part of its gain on relaxing.", "With r²SCAN, VASP also relaxed the states that are stable or nearly so in a larger supercell, of 160 atoms whose images lie 16.1 Å apart, and corrected them likewise. That changed their energies by +0.27 eV at +5, +0.15 eV at +4, +0.04 eV at +3, −0.01 eV at +2, −0.02 eV at +1 and −0.01 eV at 0. One more state was run in that cell, but at a charge of +6, a carrier that was held in the first cell didn't stay localised there by our test, which can be too strict, so its energy is less sure. DD-RSH-CAM wasn't run in that cell, and its energies at those charges are given the same changes. A still larger cell might move a level by up to as much again, either way. Any other charge takes the change of the nearest one that was repeated.", "As the Fermi level rises through the gap, the defect's charge goes from +5 to +4, then +3, then +2, then +1, then 0. (+5/+4) lies 1.62 eV above the valence-band top and 4.60 eV below the conduction-band bottom. (+4/+3) lies 2.00 eV above the valence-band top and 4.22 eV below the conduction-band bottom. (+3/+2) lies 2.80 eV above the valence-band top and 3.41 eV below the conduction-band bottom. (+2/+1) lies 4.24 eV above the valence-band top and 1.98 eV below the conduction-band bottom. (+1/0) lies 4.90 eV above the valence-band top and 1.32 eV below the conduction-band bottom. No negative state was found to be stable in the gap.", "Counting from the valence-band top, the study from r²SCAN's energies, in HSE06's gap of 4.9 eV, has (+5/+4) at 0.89 eV; (+4/+3) at 1.16 eV; (+3/+2) at 1.73 eV; (+2/+1) at 3.23 eV; (+1/0) at 3.57 eV. That puts (+5/+4) 4.03 eV, (+4/+3) 3.76 eV, (+3/+2) 3.20 eV, (+2/+1) 1.69 eV and (+1/0) 1.36 eV below HSE06's conduction-band bottom.", "At a charge of +2, it has 6 O at 2.19 Å. At a charge of +3, with one unpaired electron and 87% of the atoms' spin on one Ru, it has 6 O at 2.10 Å. At a charge of +1, with one unpaired electron and 80% of the atoms' spin on one Ru, it has 6 O at 2.23 to 2.62 Å. At a charge of +4, with two unpaired electrons and 76% of the atoms' spin on one Ru, it has 6 O at 1.93 to 2.05 Å. At a charge of 0, it has 4 O at 2.13 to 2.29 Å, and one O atom has moved 2.1 Å off its site.", "The defect's own relaxation in DD-RSH-CAM gained 0.62 eV at +6, 0.20 eV at +5, 0.15 eV at +4, 0.08 eV at +3, 0.06 eV at +2, 0.04 eV at +1 and 0.06 eV at 0.", "At a charge of +3 the defect can capture an electron from the conduction-band bottom, which frees 3.41 eV. The atoms then move, by 2.4 amu^½ Å in mass-weighted distance, and give 1.09 eV to phonons, so the emission peaks at 2.32 eV. Of that relaxation, 0.33 eV is the correction for the cell's size, mostly for the ions' polarisation beyond it. The motion and its forces are only those within the cell. By the forces that set off that motion, the phonons' mean energy is 55 meV, and so the Huang–Rhys factor is 20. That makes the band 0.57 eV wide at half its height in the cold, and 0.65 eV at 300 K. The two states' parabolas cross 1.2 eV up, which is the classical barrier to capture without light. Any error in DD-RSH-CAM's gap passes into these energies. Stiff modes rule the phonons' mean energy, so the Huang–Rhys factor is a lower bound. This isn't the light of a transition within Ru's own d or f shells, which wasn't calculated. This hybrid's light, as it's calculated here, wasn't checked against measurement.", "Where Ru has a partly filled d or f shell, its levels are less sure, since its starting structures and spins come from semilocal functionals, and a hybrid too can misplace such a shell. Much of the conduction-band bottom lies on La, whose 4f levels r²SCAN misplaces, so the defect's levels are less sure than usual. At a charge of +5 the correction for the cell's size is 2.2 eV. It takes the charge as a point, and hasn't been tested here at so high a charge, so what rests on that state is less sure than usual. The search stops at a charge of 0, though the defect may have room for more electrons. So a level may be missing where the Fermi level is high.", "In our tests on oxides of Zn, Cd or main-group metals, DD-RSH-CAM's gap was usually wider than the measured one, in nine of them by 0.7 eV on average. So this gap may be too wide, and levels may lie nearer one edge or both than is given."]}, "run_times": ["HSE06 single point, with a search for lower states, in our DFT code (80 atoms): 20 s on one H100.", "HSE06 relaxation, with a search for lower states, in our DFT code (80 atoms): 20 s on one H100.", "HSE06 band edges of the host in our DFT code (40 atoms): 65 s on 16 vCPUs (Intel Xeon).", "HSE06 relaxation of the host's own cell in our DFT code (40 atoms): 213 s on 8 vCPUs (Intel Xeon).", "HSE06 band edges of the host in our DFT code (40 atoms): 107 s on 8 vCPUs (AMD EPYC).", "HSE06 relaxation, with a search for lower states, in our DFT code, 8 runs (81 atoms): 1,189 to 6,602 s each on 8 vCPUs (AMD EPYC, Intel Xeon).", "DD-RSH-CAM single point, with a search for lower states, in our DFT code, 2 runs (80 to 81 atoms): 538 to 868 s each on 8 vCPUs (AMD EPYC, Intel Xeon).", "DD-RSH-CAM relaxation, with a search for lower states, in our DFT code, 8 runs (80 to 81 atoms): 792 to 16,093 s each on 8 vCPUs (AMD EPYC, Intel Xeon).", "DD-RSH-CAM band edges of the host in our DFT code (40 atoms): 56 s on 16 vCPUs (AMD EPYC).", "DD-RSH-CAM relaxation of the host's own cell in our DFT code (40 atoms): 200 s on 8 vCPUs (AMD EPYC).", "DD-RSH-CAM band edges of the host in our DFT code (40 atoms): 292 s on 8 vCPUs (Intel Xeon).", "HSE06 single point, with a search for lower states, in our DFT code (81 atoms): 567 s on 8 vCPUs (Intel Xeon).", "HSE06 single point of a reference in our DFT code (2 atoms): 45 s on 8 vCPUs (AMD EPYC).", "r²SCAN single point, with a search for lower states, in our DFT code, 7 runs (80 to 81 atoms): 114 to 305 s each on 8 vCPUs (AMD EPYC, Intel Xeon).", "r²SCAN single point of a reference in our DFT code (2 atoms): 10 s on 8 vCPUs (AMD EPYC).", "G₀W₀ of the host in our DFT code (40 atoms): 53 s on 16 vCPUs (AMD EPYC).", "G₀W₀ of a doped supercell in our DFT code, 2 runs (81 atoms): 154 to 177 s each on 16 vCPUs (AMD EPYC)."]}